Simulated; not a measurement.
{"material": "amorphous SiO₂/largely crystalline HfO₂ with an oxide layer of 75% Pb and 25% Sc", "family": "dipole layers between amorphous silica and largely crystalline hafnia", "design": {"dopant": "Sc", "codopant": "Pb", "share": 75}, "added_cations_1e14_per_cm2": {"Pb": 5.44, "Sc": 1.81}, "method": "Learned potentials made this structure. NEP89 quenched the two films, and PET-MAD relaxed them, and then, with every mass set to 25 u, melted the middle of the stack at 5000 K, held it at 3200 K for 4.5 ps, cooled it to 1400 K in 9 ps and then to 100 K, and relaxed it. r²SCAN at 500 eV (PAW, Γ point, dipole correction) then relaxed it for up to 12 steps, towards 0.12 eV/Å. Atoms tagged 0 stayed where the potentials put them, and those tagged 2 moved as one body. The undoped stacks' and crystalline oxides' values were calculated beforehand in the DFT code, with the same PAW files. A threshold shift is the vacuum step of a blank, which is the same stack with a layer of HfO₂, less this stack's.", "check_against_measurements": "This method missed its check: for six elements, differences between mean shifts were 0.32 V off, where 0.25 was allowed and predicting no change gives 0.44. That supports a large change's direction, and not its size. The other quantities are unchecked. No measured shift was compared for Pb. Measured with Sc alone, in other stacks: −0.05 V for a whole film of its oxide, with fixed charge taken out (Adachi et al., ECS Transactions 11(4), 157, 2007).", "limits": "There is no silicon channel, gate metal or fixed charge, and the layer was put at the interface by hand. The potentials have no explicit long-range electrostatics. PET-MAD's energies favour large dipoles more than r²SCAN's do, so it probably exaggerates differences between layers. The slab's free faces can set its gap. The melt's height is fixed by an assumed volume for each oxide, which the added thickness mostly repeats.", "note": "This is one small glass. Its step scatters from glass to glass by 0.6 to 1.2 V, depending on the layer, so only the mean of many is a prediction. A state's shares are as the DFT code divides it among the atoms, and another division would give other shares.", "zero_of_the_shifts": "The blank only adds HfO₂ to HfO₂, which should shift nothing, yet its vacuum step lies 0.26 ± 0.05 V from that of the stack with no layer, for an unknown cause. So the zero of these shifts is unsure by about that much, and those from the blank were mostly more negative than the measured ones.", "threshold_shift_of_all_cells_V": {"mean": -0.781, "standard_error": 0.069, "cells": 127, "mean_from_the_stack_with_no_layer": -0.507}, "r2SCAN": {"vacuum_step_hafnia_less_silica_eV": -0.598, "slab_gap_eV": 3.263, "highest_filled_state_shares": {"O": 0.72, "Si": 0.01, "Hf": 0.03, "Sc": 0.0, "Pb": 0.24}, "lowest_empty_state_shares": {"O": 0.36, "Si": 0.01, "Hf": 0.1, "Sc": 0.01, "Pb": 0.52}, "threshold_shift_V": -0.679, "largest_force_left_eV_per_angstrom": 0.52, "dopants": {"Pb": {"effective_coordination_number": 3.85, "oxygen_bond_angstrom": 2.383, "share_of_its_oxygens_on_Si": 0.37, "share_of_its_oxygens_on_Hf": 0.68}, "Sc": {"effective_coordination_number": 5.0, "oxygen_bond_angstrom": 2.102, "share_of_its_oxygens_on_Si": 0.09, "share_of_its_oxygens_on_Hf": 0.91}}, "Si_O_Si_bridges": 43, "oxygens_on_one_Si": 10, "O_O_bonds": 0}, "structure_from_the_learned_potentials": {"cell_angstrom": [10.5, 10.5, 29.0], "elements": "O O O O O O Si O Si Si Si O O O O O Si Si Si O O O O O O Si Si Si O O O Si O O O O Si O O O O Si O O O O Si Si O O Si Si O O Si O O O O O Si Si Si Si O O O Si O O O Si O O Hf O O Hf Hf Hf O O O Hf O O O O Hf O O O Hf O O Hf O O O O Hf O Hf O O Hf O O O O O O Hf Hf Hf O Hf Hf O O O Hf Hf O Hf O O O Hf O Hf O O O O O O O O Hf Hf O O Hf O Sc Pb O O Sc O O Pb O O Pb Pb Pb O Pb O", "tags": "01000110010010111010110110011101111010000110111101110000110000011010101022221112112112212212212122211122122221112211111112221112121121212122221111111111111111111", "positions_angstrom": [[2.609, 7.785, 8.063], [7.247, 4.483, 11.061], [5.663, 5.964, 8.28], [4.306, 8.141, 6.115], [8.296, 1.01, 5.952], [6.377, 6.746, 12.04], [8.176, 0.347, 10.721], [8.242, 5.737, 7.275], [5.286, 4.387, 8.214], [10.079, 4.75, 11.688], [10.488, 8.053, 6.229], [6.395, 3.799, 7.205], [7.807, 9.511, 14.768], [2.153, 3.563, 5.495], [5.467, 3.495, 9.556], [1.262, 9.779, 9.268], [3.878, 8.55, 15.22], [8.825, 5.439, 5.789], [1.283, 8.189, 8.885], [3.838, 4.085, 7.552], [4.983, 0.634, 10.441], [3.531, 6.147, 11.349], [0.274, 1.742, 5.785], [7.523, 1.865, 10.629], [5.97, 0.118, 12.943], [6.728, 1.001, 6.282], [0.624, 3.317, 6.029], [3.444, 1.114, 14.59], [7.641, 6.785, 9.636], [9.76, 0.506, 10.467], [6.477, 1.127, 7.91], [5.847, 0.159, 9.083], [5.392, 8.908, 15.572], [7.205, 9.985, 9.717], [5.52, 2.669, 12.013], [6.797, 8.0, 7.299], [0.862, 3.613, 9.189], [1.538, 8.068, 5.711], [9.853, 0.628, 7.979], [2.889, 5.972, 6.04], [6.051, 10.086, 5.858], [2.052, 5.866, 10.753], [1.166, 2.004, 9.434], [4.785, 4.361, 5.135], [3.638, 1.087, 12.91], [2.049, 4.661, 9.628], [5.019, 1.117, 12.067], [0.324, 0.616, 9.266], [9.567, 6.902, 5.491], [10.124, 4.06, 10.169], [7.542, 10.462, 13.5], [7.541, 6.087, 11.118], [9.976, 4.324, 5.459], [4.895, 9.647, 8.18], [7.15, 6.618, 8.092], [6.222, 2.207, 5.298], [0.248, 5.158, 16.405], [1.084, 5.362, 11.954], [7.487, 4.775, 5.026], [0.604, 3.731, 7.583], [3.409, 4.463, 6.018], [5.507, 8.925, 6.861], [6.265, 3.812, 5.584], [6.484, 3.123, 10.773], [3.151, 10.04, 15.007], [0.049, 7.833, 7.881], [3.923, 7.728, 13.746], [2.859, 7.511, 6.48], [9.056, 6.047, 11.724], [9.984, 9.557, 5.88], [8.224, 9.986, 12.093], [9.77, 0.587, 6.372], [8.833, 3.644, 21.96], [1.84, 8.895, 21.967], [7.083, 10.308, 22.445], [3.583, 1.249, 23.974], [6.948, 2.385, 20.172], [7.057, 8.606, 16.512], [3.652, 0.851, 18.649], [5.335, 2.396, 23.548], [3.638, 10.064, 20.344], [5.373, 4.92, 18.124], [3.588, 8.94, 23.925], [8.669, 8.812, 19.832], [3.268, 7.55, 16.338], [1.836, 6.173, 22.157], [7.086, 6.499, 23.97], [0.146, 4.837, 20.226], [7.085, 5.058, 22.444], [1.836, 3.645, 21.963], [6.811, 4.022, 15.608], [5.338, 3.642, 21.961], [3.584, 10.308, 22.449], [5.867, 7.627, 17.992], [8.835, 8.893, 21.964], [5.119, 3.512, 16.467], [0.086, 6.499, 23.972], [5.334, 0.921, 22.16], [7.085, 1.25, 23.97], [8.722, 4.645, 18.304], [0.059, 5.764, 18.361], [2.184, 10.038, 18.286], [8.834, 2.396, 23.545], [3.586, 3.691, 23.919], [1.944, 4.72, 18.194], [1.837, 7.644, 23.549], [1.835, 0.923, 22.159], [0.084, 1.251, 23.972], [3.587, 6.497, 23.97], [0.225, 2.318, 19.746], [3.591, 2.256, 20.073], [3.596, 4.782, 20.335], [0.085, 10.31, 22.448], [3.585, 5.058, 22.444], [7.201, 6.144, 18.619], [1.404, 7.258, 18.602], [5.292, 3.637, 19.847], [1.924, 3.467, 19.831], [7.009, 4.878, 20.275], [3.706, 7.581, 19.603], [8.062, 9.639, 17.996], [5.336, 7.645, 23.546], [1.835, 2.396, 23.547], [0.084, 8.941, 23.923], [5.378, 8.693, 19.758], [2.205, 2.239, 17.797], [5.291, 10.202, 18.348], [8.835, 0.92, 22.157], [1.977, 8.773, 19.786], [5.333, 8.893, 21.961], [1.595, 3.534, 16.329], [7.808, 6.784, 16.548], [5.336, 6.17, 22.155], [5.282, 2.29, 18.106], [7.083, 8.942, 23.92], [9.149, 7.143, 18.871], [7.085, 3.692, 23.922], [7.079, 10.097, 20.353], [0.082, 3.692, 23.919], [0.085, 5.06, 22.445], [8.836, 7.645, 23.548], [8.836, 6.172, 22.158], [7.041, 7.533, 20.163], [8.817, 3.288, 19.811], [9.76, 3.739, 12.868], [6.924, 0.922, 18.817], [8.035, 2.028, 15.944], [1.366, 7.256, 10.199], [0.049, 9.644, 20.15], [3.355, 6.426, 17.967], [10.226, 2.61, 15.67], [3.422, 4.423, 15.917], [0.035, 1.761, 13.505], [8.604, 1.873, 18.377], [4.69, 1.808, 15.377], [8.818, 5.346, 15.069], [0.137, 0.763, 17.968], [4.442, 5.528, 13.431], [8.183, 1.425, 13.772], [4.68, 8.189, 11.589], [2.171, 2.089, 14.881]]}, "structure_after_r2SCAN": {"cell_angstrom": [10.5, 10.5, 29.0], "elements": "O O O O O O Si O Si Si Si O O O O O Si Si Si O O O O O O Si Si Si O O O Si O O O O Si O O O O Si O O O O Si Si O O Si Si O O Si O O O O O Si Si Si Si O O O Si O O O Si O O Hf O O Hf Hf Hf O O O Hf O O O O Hf O O O Hf O O Hf O O O O Hf O Hf O O Hf O O O O O O Hf Hf Hf O Hf Hf O O O Hf Hf O Hf O O O Hf O Hf O O O O O O O O Hf Hf O O Hf O Sc Pb O O Sc O O Pb O O Pb Pb Pb O Pb O", "tags": "01000110010010111010110110011101111010000110111101110000110000011010101022221112112112212212212122211122122221112211111112221112121121212122221111111111111111111", "positions_angstrom": [[2.609, 7.785, 8.063], [7.214, 4.563, 11.109], [5.663, 5.964, 8.28], [4.306, 8.141, 6.115], [8.296, 1.01, 5.952], [6.652, 6.912, 12.119], [8.103, 0.447, 10.75], [8.242, 5.737, 7.275], [5.286, 4.387, 8.214], [10.165, 4.72, 11.682], [10.488, 8.053, 6.229], [6.395, 3.799, 7.205], [7.286, 9.354, 14.589], [2.153, 3.563, 5.495], [5.47, 3.535, 9.557], [1.233, 9.759, 9.292], [3.24, 8.724, 14.74], [8.825, 5.439, 5.789], [1.272, 8.178, 8.886], [3.838, 4.085, 7.552], [4.862, 0.755, 10.284], [3.606, 6.17, 10.993], [0.274, 1.742, 5.785], [7.508, 1.975, 10.643], [5.692, 0.162, 12.767], [6.728, 1.001, 6.282], [0.624, 3.317, 6.029], [2.944, 1.244, 14.153], [7.672, 6.801, 9.61], [9.692, 0.495, 10.454], [6.477, 1.127, 7.91], [5.805, 0.189, 9.065], [4.716, 9.2, 15.142], [7.127, 10.046, 9.792], [5.418, 2.714, 11.973], [6.797, 8.0, 7.299], [0.861, 3.563, 9.178], [1.538, 8.068, 5.711], [9.853, 0.628, 7.979], [2.889, 5.972, 6.04], [6.051, 10.086, 5.858], [2.093, 5.851, 10.61], [1.164, 1.96, 9.424], [4.785, 4.361, 5.135], [3.326, 1.184, 12.527], [2.045, 4.613, 9.537], [4.806, 1.204, 11.892], [0.294, 0.591, 9.283], [9.567, 6.902, 5.491], [10.147, 3.987, 10.188], [7.169, 10.552, 13.528], [7.631, 6.141, 11.107], [9.976, 4.324, 5.459], [4.895, 9.647, 8.18], [7.15, 6.618, 8.092], [6.222, 2.207, 5.298], [-0.476, 5.133, 15.903], [1.204, 5.295, 11.881], [7.487, 4.775, 5.026], [0.604, 3.731, 7.583], [3.409, 4.463, 6.018], [5.507, 8.925, 6.861], [6.265, 3.812, 5.584], [6.44, 3.209, 10.812], [2.469, 10.204, 14.538], [0.049, 7.833, 7.881], [3.411, 7.879, 13.326], [2.859, 7.511, 6.48], [9.182, 6.045, 11.628], [9.984, 9.557, 5.88], [8.123, 10.262, 12.21], [9.77, 0.587, 6.372], [8.222, 3.655, 21.444], [1.229, 8.906, 21.451], [6.472, 10.319, 21.929], [2.972, 1.26, 23.458], [6.428, 2.371, 19.675], [6.234, 8.767, 16.24], [3.09, 0.897, 18.102], [4.724, 2.407, 23.032], [3.057, 10.108, 19.806], [4.88, 4.878, 17.66], [2.977, 8.951, 23.409], [8.061, 8.841, 19.354], [2.644, 7.684, 15.836], [1.225, 6.184, 21.641], [6.475, 6.51, 23.453], [-0.493, 4.845, 19.7], [6.473, 5.069, 21.928], [1.224, 3.656, 21.446], [5.533, 4.771, 14.678], [4.727, 3.653, 21.445], [2.973, 10.319, 21.932], [5.013, 7.533, 17.563], [8.223, 8.904, 21.447], [4.548, 3.664, 15.975], [-0.525, 6.51, 23.455], [4.722, 0.932, 21.643], [6.474, 1.261, 23.454], [8.077, 4.683, 17.799], [-0.549, 5.824, 17.841], [1.616, 10.085, 17.745], [8.223, 2.407, 23.029], [2.975, 3.702, 23.403], [1.301, 4.778, 17.721], [1.226, 7.655, 23.033], [1.224, 0.934, 21.643], [-0.527, 1.262, 23.456], [2.976, 6.508, 23.454], [-0.442, 2.342, 19.149], [2.998, 2.247, 19.578], [3.001, 4.767, 19.793], [-0.526, 10.321, 21.932], [2.974, 5.069, 21.927], [6.56, 6.175, 18.176], [0.778, 7.337, 18.045], [4.708, 3.598, 19.359], [1.328, 3.472, 19.31], [6.417, 4.878, 19.793], [3.023, 7.61, 19.196], [7.462, 9.713, 17.573], [4.725, 7.656, 23.029], [1.224, 2.407, 23.031], [-0.527, 8.952, 23.407], [4.713, 8.72, 19.301], [1.683, 2.31, 17.344], [4.743, 10.151, 17.778], [8.224, 0.931, 21.641], [1.341, 8.838, 19.254], [4.722, 8.904, 21.444], [1.022, 3.639, 15.918], [7.066, 6.94, 16.196], [4.725, 6.181, 21.639], [4.746, 2.286, 17.641], [6.471, 8.952, 23.404], [8.537, 7.164, 18.418], [6.474, 3.703, 23.405], [6.443, 10.121, 19.854], [-0.529, 3.703, 23.402], [-0.526, 5.071, 21.928], [8.224, 7.656, 23.032], [8.225, 6.183, 21.641], [6.402, 7.579, 19.646], [8.231, 3.324, 19.305], [9.767, 3.765, 12.89], [6.322, 0.947, 18.282], [7.915, 3.149, 15.697], [1.274, 7.199, 10.152], [-0.563, 9.665, 19.669], [2.828, 6.564, 17.472], [9.96, 2.386, 15.577], [2.848, 4.58, 15.609], [-0.364, 1.62, 13.362], [7.902, 1.995, 17.626], [4.158, 1.884, 15.012], [7.853, 6.005, 14.403], [-0.526, 0.702, 17.392], [3.608, 5.493, 13.469], [7.717, 1.454, 14.102], [4.77, 8.093, 11.457], [1.72, 2.304, 14.336]]}, "run_times": ["melt and quench of 2 cells with the learned potential PET-MAD, 64 runs (161 atoms): 2,574 to 8,389 s each on 4 vCPUs (AMD EPYC, Intel Xeon).", "r²SCAN relaxation, 128 runs (161 atoms): 114 to 1,259 s each on 16 vCPUs (AMD EPYC, Intel Xeon).", "HSE06 single point, 4 runs (161 atoms): 429 to 962 s each on 16 vCPUs (AMD EPYC, Intel Xeon)."]}